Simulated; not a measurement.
{"material": "amorphous SiO₂/largely crystalline HfO₂ with an oxide layer of 75% Tc and 25% Nb", "family": "dipole layers between amorphous silica and largely crystalline hafnia", "design": {"dopant": "Nb", "codopant": "Tc", "share": 75}, "added_cations_1e14_per_cm2": {"Nb": 1.81, "Tc": 5.44}, "method": "Learned potentials made this structure. NEP89 quenched the two films, and PET-MAD relaxed them, and then, with every mass set to 25 u, melted the middle of the stack at 5000 K, held it at 3200 K for 4.5 ps, cooled it to 1400 K in 9 ps and then to 100 K, and relaxed it. r²SCAN at 500 eV (PAW, Γ point, dipole correction) then relaxed it for up to 12 steps, towards 0.12 eV/Å. Atoms tagged 0 stayed where the potentials put them, and those tagged 2 moved as one body. The undoped stacks' and crystalline oxides' values were calculated beforehand in the DFT code, with the same PAW files. A threshold shift is the vacuum step of a blank, which is the same stack with a layer of HfO₂, less this stack's. In trials with Tc alone, no chain of bonds joined the silica to the hafnia in 8 of 11 cells. The shift of such a cell is that of two separate faces with the oxide between them, and not of a bonded gate stack.", "check_against_measurements": "This method missed its check: for six elements, differences between mean shifts were 0.32 V off, where 0.25 was allowed and predicting no change gives 0.44. That supports a large change's direction, and not its size. The other quantities are unchecked. No measured shift was compared for Nb. No measured shift was compared for Tc.", "limits": "There is no silicon channel, gate metal or fixed charge, and the layer was put at the interface by hand. The potentials have no explicit long-range electrostatics. PET-MAD's energies favour large dipoles more than r²SCAN's do, so it probably exaggerates differences between layers. The slab's free faces can set its gap. The melt's height is fixed by an assumed volume for each oxide, which the added thickness mostly repeats.", "note": "This is one small glass. Its step scatters from glass to glass by 0.6 to 1.2 V, depending on the layer, so only the mean of many is a prediction. A state's shares are as the DFT code divides it among the atoms, and another division would give other shares.", "zero_of_the_shifts": "The blank only adds HfO₂ to HfO₂, which should shift nothing, yet its vacuum step lies 0.26 ± 0.05 V from that of the stack with no layer, for an unknown cause. So the zero of these shifts is unsure by about that much, and those from the blank were mostly more negative than the measured ones.", "left_out_of_the_mean_because": "the gap was under 0.2 eV", "r2SCAN": {"vacuum_step_hafnia_less_silica_eV": 0.567, "slab_gap_eV": 0.045, "highest_filled_state_shares": {"Si": 0.0, "O": 0.95, "Hf": 0.03, "Tc": 0.01, "Nb": 0.01}, "lowest_empty_state_shares": {"Si": 0.02, "O": 0.49, "Hf": 0.0, "Tc": 0.49, "Nb": 0.0}, "threshold_shift_V": -1.529, "largest_force_left_eV_per_angstrom": 0.239, "dopants": {"Nb": {"effective_coordination_number": 4.57, "oxygen_bond_angstrom": 1.915, "share_of_its_oxygens_on_Si": 0.11, "share_of_its_oxygens_on_Hf": 0.44}, "Tc": {"effective_coordination_number": 3.89, "oxygen_bond_angstrom": 1.72, "share_of_its_oxygens_on_Si": 0.12, "share_of_its_oxygens_on_Hf": 0.36}}, "Si_O_Si_bridges": 46, "oxygens_on_one_Si": 4, "O_O_bonds": 0}, "structure_from_the_learned_potentials": {"cell_angstrom": [10.5, 10.5, 32.0], "elements": "Si O Si O O Si Si O Si O O O O Si O Si O O O O Si O Si O O Si Si Si O O O O Si O O Si O O O Si O O O Si O Si O O O O O O O Si Si O O O O O O O Si Si Si O Si O O Si O O Hf Hf Hf Hf Hf O O O Hf Hf O Hf Hf O O O O O O Hf O O O O O O Hf Hf O Hf O O O O O O Hf O O O Hf O Hf O Hf Hf O O O O O Hf O Hf O O O O O Hf Hf O Hf Hf O O O O O O O O O Tc O O O O O O Tc O O O O Tc O O O O O O O Tc O O Nb O O O O Tc Tc Nb O O", "tags": "1111001010010000000001011110000101010010101000101011001100011111111100112221222221112211211212121111121211121212221211212212121212211221211121221111111111111111111111111111111111", "positions_angstrom": [[7.173, 4.773, 9.224], [2.716, 2.199, 12.162], [9.166, 9.877, 11.272], [8.825, 8.335, 11.737], [0.617, 8.298, 5.891], [5.634, 7.336, 8.571], [3.079, 3.651, 12.848], [6.863, 6.361, 9.021], [9.81, 7.031, 11.566], [8.092, 10.269, 7.967], [0.619, 5.64, 6.026], [4.948, 8.073, 9.876], [3.835, 1.949, 5.4], [0.667, 4.243, 6.856], [4.625, 6.351, 7.745], [8.202, 0.136, 6.372], [4.425, 3.103, 7.642], [7.179, 9.641, 5.561], [0.771, 4.534, 8.455], [8.822, 2.155, 8.601], [4.677, 1.736, 8.48], [5.92, 4.071, 10.019], [8.435, 2.931, 7.234], [2.405, 8.797, 9.749], [4.501, 4.105, 12.246], [2.142, 6.412, 11.828], [3.068, 1.131, 10.962], [1.352, 7.004, 6.487], [7.817, 1.752, 6.25], [5.42, 7.312, 5.399], [9.778, 3.491, 6.534], [10.069, 6.559, 10.011], [3.579, 0.453, 6.043], [5.962, 1.958, 11.764], [2.006, 3.444, 6.424], [3.683, 8.643, 10.74], [9.753, 10.49, 5.892], [1.272, 7.04, 8.12], [3.355, 7.508, 11.877], [5.799, 8.831, 5.965], [4.738, 7.893, 19.139], [2.869, 7.014, 5.938], [10.408, 9.529, 10.333], [7.788, 0.97, 9.015], [6.238, 1.427, 8.804], [0.658, 9.84, 6.388], [9.444, 3.058, 12.371], [2.009, 0.063, 5.834], [8.431, 4.434, 10.214], [0.725, 9.852, 7.997], [3.806, 10.19, 11.378], [6.538, 9.85, 12.895], [3.978, 0.544, 7.621], [3.627, 3.347, 6.246], [8.592, 4.346, 11.844], [1.729, 0.789, 10.121], [5.976, 8.555, 7.558], [4.214, 4.76, 5.647], [7.401, 4.099, 7.757], [9.167, 5.758, 12.344], [0.791, 7.228, 12.208], [4.008, 1.933, 9.932], [5.841, 3.611, 11.565], [0.879, 5.967, 9.24], [9.435, 1.725, 13.332], [2.206, 5.02, 12.689], [1.222, 9.872, 9.51], [7.079, 4.193, 12.416], [4.566, 9.791, 5.482], [4.319, 6.324, 6.142], [7.842, 1.662, 13.912], [2.076, 5.838, 10.306], [6.793, 4.41, 25.069], [9.381, 2.657, 26.168], [4.13, 9.66, 26.16], [2.532, 4.393, 21.396], [9.383, 9.657, 26.165], [8.234, 0.911, 26.593], [5.384, 6.158, 24.585], [2.663, 6.159, 24.78], [1.547, 4.41, 25.072], [5.235, 6.094, 22.462], [1.084, 5.783, 20.815], [10.373, 2.641, 22.483], [9.38, 6.156, 26.167], [5.424, 4.413, 26.544], [3.737, 6.046, 20.782], [1.3, 4.434, 22.998], [0.174, 7.912, 26.534], [6.535, 2.644, 20.974], [9.151, 3.679, 16.392], [1.547, 7.911, 25.064], [1.319, 0.889, 22.889], [8.233, 4.41, 26.596], [1.203, 0.034, 17.813], [0.174, 4.406, 26.542], [9.182, 6.43, 20.605], [1.25, 2.777, 21.006], [7.738, 7.948, 21.261], [2.481, 1.1, 21.063], [9.008, 2.633, 21.03], [6.796, 7.905, 25.066], [0.808, 10.446, 20.523], [2.66, 2.662, 24.784], [3.47, 9.603, 20.766], [9.174, 7.87, 22.727], [9.044, 9.514, 20.902], [0.136, 2.652, 24.586], [5.157, 2.649, 22.443], [7.914, 6.156, 24.774], [6.497, 7.883, 22.95], [5.381, 2.668, 24.584], [6.797, 0.91, 25.066], [2.66, 9.661, 24.772], [10.481, 9.658, 22.393], [5.423, 0.912, 26.533], [7.865, 0.891, 21.173], [5.144, 9.731, 22.482], [8.234, 7.903, 26.593], [9.271, 4.537, 22.578], [7.909, 2.662, 24.779], [2.984, 7.914, 26.591], [0.55, 4.807, 18.286], [4.131, 2.662, 26.17], [1.207, 7.954, 22.858], [1.544, 0.91, 25.066], [9.268, 0.836, 22.699], [2.983, 0.908, 26.591], [4.164, 7.878, 22.159], [0.132, 9.661, 24.58], [5.424, 7.91, 26.537], [0.1, 6.617, 19.208], [7.795, 4.293, 21.202], [2.983, 4.413, 26.601], [4.132, 6.161, 26.17], [10.442, 6.273, 22.483], [5.383, 9.656, 24.577], [6.495, 0.924, 22.943], [8.281, 4.106, 19.036], [4.032, 4.47, 22.79], [0.139, 6.155, 24.587], [6.315, 5.936, 17.515], [0.174, 0.905, 26.54], [7.906, 9.657, 24.784], [6.482, 9.68, 21.035], [3.369, 0.802, 17.39], [3.156, 3.447, 14.458], [3.737, 2.818, 20.958], [1.477, 5.492, 15.707], [4.132, 6.009, 15.4], [6.642, 6.084, 21.018], [10.079, 8.436, 18.702], [3.01, 4.808, 15.733], [3.799, 9.685, 17.266], [0.824, 9.385, 15.066], [9.412, 10.483, 16.956], [7.428, 8.091, 16.268], [3.535, 7.865, 20.272], [8.047, 0.277, 10.469], [10.278, 2.254, 18.383], [9.588, 0.349, 12.488], [6.56, 4.358, 22.916], [3.289, 4.188, 17.272], [2.328, 1.322, 16.035], [8.435, 0.727, 19.25], [7.535, 7.083, 17.603], [3.049, 1.256, 19.062], [5.084, 1.164, 14.365], [0.478, 0.314, 15.946], [4.782, 1.649, 17.057], [7.369, 7.995, 19.067], [10.402, 1.71, 14.576], [9.099, 6.222, 17.656], [9.632, 3.765, 17.991], [6.312, 0.958, 13.265], [10.026, 10.291, 18.842], [2.032, 7.671, 19.43], [3.989, 0.887, 22.503]]}, "structure_after_r2SCAN": {"cell_angstrom": [10.5, 10.5, 32.0], "elements": "Si O Si O O Si Si O Si O O O O Si O Si O O O O Si O Si O O Si Si Si O O O O Si O O Si O O O Si O O O Si O Si O O O O O O O Si Si O O O O O O O Si Si Si O Si O O Si O O Hf Hf Hf Hf Hf O O O Hf Hf O Hf Hf O O O O O O Hf O O O O O O Hf Hf O Hf O O O O O O Hf O O O Hf O Hf O Hf Hf O O O O O Hf O Hf O O O O O Hf Hf O Hf Hf O O O O O O O O O Tc O O O O O O Tc O O O O Tc O O O O O O O Tc O O Nb O O O O Tc Tc Nb O O", "tags": "1111001010010000000001011110000101010010101000101011001100011111111100112221222221112211211212121111121211121212221211212212121212211221211121221111111111111111111111111111111111", "positions_angstrom": [[7.157, 4.77, 9.218], [2.705, 2.206, 12.146], [9.133, 9.857, 11.281], [8.802, 8.306, 11.707], [0.617, 8.298, 5.891], [5.634, 7.336, 8.571], [3.062, 3.665, 12.825], [6.863, 6.361, 9.021], [9.794, 7.007, 11.564], [8.092, 10.269, 7.967], [0.619, 5.64, 6.026], [4.927, 8.07, 9.865], [3.835, 1.949, 5.4], [0.667, 4.243, 6.856], [4.625, 6.351, 7.745], [8.202, 0.136, 6.372], [4.425, 3.103, 7.642], [7.179, 9.641, 5.561], [0.771, 4.534, 8.455], [8.822, 2.155, 8.601], [4.677, 1.736, 8.48], [5.897, 4.056, 9.976], [8.435, 2.931, 7.234], [2.376, 8.794, 9.764], [4.423, 4.164, 12.125], [2.124, 6.409, 11.838], [3.046, 1.136, 10.954], [1.352, 7.004, 6.487], [7.817, 1.752, 6.25], [5.42, 7.312, 5.399], [9.778, 3.491, 6.534], [10.061, 6.547, 10.004], [3.579, 0.453, 6.043], [5.857, 1.98, 11.772], [2.006, 3.444, 6.424], [3.663, 8.639, 10.741], [9.753, 10.49, 5.892], [1.272, 7.04, 8.12], [3.34, 7.505, 11.876], [5.799, 8.831, 5.965], [4.655, 8.119, 19.026], [2.869, 7.014, 5.938], [10.38, 9.554, 10.337], [7.788, 0.97, 9.015], [6.238, 1.427, 8.804], [0.658, 9.84, 6.388], [9.307, 2.989, 12.307], [2.009, 0.063, 5.834], [8.406, 4.436, 10.202], [0.725, 9.852, 7.997], [3.801, 10.196, 11.353], [6.486, 9.797, 12.693], [3.978, 0.544, 7.621], [3.627, 3.347, 6.246], [8.534, 4.337, 11.834], [1.71, 0.794, 10.114], [5.976, 8.555, 7.558], [4.214, 4.76, 5.647], [7.401, 4.099, 7.757], [9.162, 5.723, 12.331], [0.771, 7.232, 12.195], [3.986, 1.928, 9.914], [5.78, 3.638, 11.53], [0.878, 5.965, 9.243], [9.295, 1.707, 13.324], [2.156, 5.018, 12.696], [1.2, 9.876, 9.52], [7.008, 4.224, 12.378], [4.566, 9.791, 5.482], [4.319, 6.324, 6.142], [7.662, 1.59, 13.865], [2.068, 5.839, 10.313], [6.645, 4.673, 24.999], [9.233, 2.92, 26.098], [3.982, 9.922, 26.09], [2.413, 4.631, 21.353], [9.235, 9.92, 26.095], [8.086, 1.174, 26.523], [5.236, 6.421, 24.514], [2.515, 6.422, 24.71], [1.399, 4.673, 25.002], [5.058, 6.373, 22.361], [0.93, 5.997, 20.769], [10.237, 2.916, 22.404], [9.232, 6.419, 26.097], [5.276, 4.676, 26.474], [3.615, 6.242, 20.712], [1.151, 4.676, 22.928], [0.026, 8.175, 26.464], [6.401, 2.917, 20.897], [8.556, 4.452, 15.956], [1.399, 8.174, 24.994], [1.198, 1.159, 22.826], [8.085, 4.673, 26.526], [0.906, 0.467, 17.977], [0.026, 4.668, 26.471], [8.968, 6.494, 20.515], [1.111, 3.018, 20.917], [7.587, 8.183, 21.128], [2.317, 1.336, 20.975], [8.876, 2.962, 20.938], [6.648, 8.168, 24.995], [0.628, 10.694, 20.541], [2.512, 2.925, 24.714], [2.984, 9.728, 20.341], [9.015, 8.097, 22.581], [8.885, 9.787, 20.818], [-0.012, 2.915, 24.516], [5.028, 2.898, 22.355], [7.766, 6.419, 24.704], [6.356, 8.142, 22.86], [5.233, 2.931, 24.514], [6.649, 1.173, 24.996], [2.512, 9.924, 24.702], [10.328, 9.91, 22.34], [5.275, 1.174, 26.462], [7.727, 1.205, 21.095], [5.11, 9.953, 22.443], [8.086, 8.166, 26.523], [9.109, 4.791, 22.565], [7.761, 2.925, 24.709], [2.836, 8.177, 26.521], [0.192, 4.932, 18.027], [3.983, 2.924, 26.1], [1.047, 8.207, 22.785], [1.396, 1.173, 24.996], [9.123, 1.12, 22.602], [2.835, 1.171, 26.521], [4.046, 8.217, 21.92], [-0.016, 9.924, 24.51], [5.276, 8.173, 26.467], [-0.036, 6.671, 19.13], [7.683, 4.611, 21.125], [2.835, 4.676, 26.531], [3.984, 6.424, 26.1], [10.284, 6.5, 22.422], [5.235, 9.919, 24.507], [6.362, 1.19, 22.871], [8.015, 4.267, 18.745], [3.897, 4.716, 22.742], [-0.009, 6.418, 24.517], [6.114, 6.223, 17.538], [0.026, 1.168, 26.47], [7.758, 9.92, 24.713], [6.375, 9.951, 20.94], [3.257, 1.045, 17.294], [3.269, 3.458, 14.411], [3.591, 3.052, 20.918], [1.234, 5.19, 15.536], [3.781, 6.126, 15.375], [6.452, 6.375, 20.913], [10.073, 8.529, 18.884], [2.848, 4.768, 15.701], [3.423, 9.884, 17.124], [0.799, 9.676, 15.204], [9.228, 10.317, 16.993], [7.094, 8.324, 16.091], [3.354, 8.042, 20.044], [8.026, 0.272, 10.466], [9.699, 2.508, 17.35], [9.505, 0.311, 12.526], [6.413, 4.639, 22.803], [3.142, 4.257, 17.271], [2.07, 1.674, 16.125], [8.393, 1.058, 19.19], [7.302, 7.406, 17.485], [3.072, 1.505, 18.974], [4.94, 0.901, 14.273], [0.216, 0.525, 16.094], [4.723, 1.722, 16.809], [7.286, 8.375, 18.929], [10.164, 1.83, 14.609], [8.875, 6.597, 17.522], [9.188, 4.108, 17.478], [6.184, 0.86, 13.181], [9.834, 10.39, 18.922], [2.009, 7.519, 19.045], [3.876, 1.004, 22.269]]}, "run_times": ["melt and quench of 2 cells with the learned potential PET-MAD, 64 runs (178 atoms): 2,289 to 5,426 s each on 4 vCPUs (AMD EPYC, Intel Xeon).", "r²SCAN relaxation, 127 runs (178 atoms): 216 to 880 s each on 16 vCPUs (AMD EPYC, Intel Xeon).", "HSE06 single point, 4 runs (178 atoms): 954 to 1,669 s each on 16 vCPUs (AMD EPYC, Intel Xeon)."]}